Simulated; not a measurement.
{"formula": "BaSb2B2O7", "space_group": "R32", "property": "quasiparticle band gap", "method": {"name": "G₀W₀ from r²SCAN, without phonons or spin–orbit coupling, but for the values that name the coupling", "program": "dft", "known_error": "In our tests on 25 oxides such as SnO₂, CaO and LaAlO₃, G₀W₀ from r²SCAN missed 12 measured band gaps by 0.4 eV on average, either way, and lay 0.3 above 13 edges of absorption."}, "notes": ["For the gap with spin–orbit coupling, each band edge is moved as the coupling moves it in r²SCAN.", "Excitons absorb light below this gap: by some tens of meV in a covalent semiconductor, by up to several tenths of an eV in an oxide, and by 1 to 4 eV where molecular ions or separate groups, such as NO₂⁻ or VO₄³⁻, hold them.", "The DFT code gives the quasiparticle levels, and our own scripts extrapolate them in plane waves and k-points and interpolate them onto a denser mesh of k-points.", "Coordinates of k are in the reciprocal axes of the conventional cell."], "values": {"band_gap_eV": 4.52, "gap_type": "indirect", "valence_top_at": "Γ", "conduction_bottom_at": "near k = (0.34, 0.34, 0)", "least_direct_gap_eV": 5.1, "least_direct_gap_at": "Γ", "numerical_error_eV": 0.08, "quasiparticle_weight_at_valence_top": 0.79, "quasiparticle_weight_at_conduction_bottom": 0.82, "gap_between_the_same_states_in_r²SCAN_eV": 2.96, "gap_between_the_same_states_with_bare_exchange_eV": 9.8, "band_gap_with_spin_orbit_eV": 4.52, "least_direct_gap_with_spin_orbit_eV": 4.98}, "structure": {"cell": {"a": 5.102, "c": 22.035}, "sites": [["Ba", "3a", 0, 0, 0], ["Sb", "6c", 0, 0, 0.209], ["B", "6c", 0, 0, 0.4337], ["O", "3b", 0, 0, 0.5], ["O", "18f", 0.0282, 0.5672, 0.0749]], "relaxed_in": "r²SCAN", "starting_structure": "a calculated one, made by putting other elements into a structure from the Materials Project or the Crystallography Open Database and relaxing it with the learned potential PET-OMat"}, "ground_state": {"method": "r²SCAN", "program": "dft", "energy_above_hull_meV_per_atom": 8, "band_gap_eV": 2.96, "band_gap_with_spin_orbit_eV": 2.95, "magnetic_order": "none"}, "notes_on_the_results": {"notes": ["On 32 k-points, with the screening and the empty bands cut off at 100 eV, G₀W₀'s gap is an unconverged 4.14 eV. Extrapolating the mesh, from 16 and 32 points, changes that by 0.00 eV. Extrapolating the basis, by runs with harder PAW files and cutoffs of up to 260 eV on a coarser mesh, and by a remainder that is fitted to higher cutoffs in small cells, changes it by +0.38 eV. An edge lies between the mesh's points, where the correction is interpolated. The numerical error is about ±0.08 eV, mostly from the basis.", "Spin–orbit coupling changes r²SCAN's gap by under 0.02 eV."]}, "run_times": {"this_property": ["G₀W₀@r²SCAN quasiparticle energies with their ground state, 6 runs (12 atoms): from 6 s (4 k-points, 420 bands, 100 eV screening cutoff) to 37 s (4 k-points, 847 bands, 165 eV screening cutoff) on 4 vCPUs (Intel Xeon), summing to 2.2 min.", "r²SCAN single point with band energies, 2 runs (12 atoms, 64 k-points): 6 s (bands at 3 k-points) and 9 s (bands at 2 k-points) on 4 vCPUs (Intel Xeon).", "r²SCAN+SOC single point with band energies (12 atoms, 64 k-points, with a search for the band edges over many further k-points): 6 s on 16 vCPUs (AMD EPYC).", "Together these used 11 vCPU-minutes."]}}